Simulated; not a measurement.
{"fragment": "MoF4", "formula": "MoF4", "covered_by": "O*, 9 in the cell, or 8.0 a nm²", "face": "Mo(110)", "about": "Part of a network of reactions for the thermal atomic layer deposition of Mo on itself. The slab was cut from the crystal at rev-vdW-DF2's lattice (a = 3.149 Å), and is 6.7 Å thick, with its lowest 50% of atoms held. In rev-vdW-DF2's tests of this slab with Cl, CO and an adatom, a finer k-mesh than the energies' moved an energy of adsorption by up to 0.03 eV (1.5%), a wider cell (where the site was the same) by 0.02 eV (0.8%), and more held layers by 0.02 eV (0.9%), where the percentages are of those energies' mean size. ", "method": "Plane-wave PAW DFT in our DFT code. rev-vdW-DF2 made the structures and vibrations, from starts that learned potentials proposed, and r²SCAN+rVV10, optB88-vdW and RPBE are single points on those structures. optB88-vdW is close kin to rev-vdW-DF2, so their agreement shows little. RPBE has no dispersion, so it binds large fragments too weakly, to the slab and to each other. A star marks what is adsorbed. Energies are electronic, with no zero-point energy unless they say so. PET-MAD ran with D3 dispersion. The slab is Mo64, with its lowest 32 atoms held, in a cell of 1.12 nm² by 22.5 Å, with a dipole correction. Its k-mesh is 2×2 shifted for structures and 3×3 for energies, which are extrapolated from a Gaussian smearing of 0.2 eV. Each energy had a search for lower electronic states. rev-vdW-DF2's also tested for a magnet, and the other methods have spin only where it found one. In a bond or a structure the slab's atoms are marked (s) and the layer's (l), and z is from the slab's highest atom under the layer alone. Atoms count as bonded within 1.22 times the sum of their covalent radii plus 0.1 Å, and hollows of different stacking aren't told apart. Wavenumbers are with the slab held still, so by the reduced mass the stretch of a bond to one of its atoms is too low, by up to about half where that atom is much the lighter. The layer is held still too, so the stretch of a heavy atom's bond to one of its light atoms can be several times too low. The layer's copies are spectators, and whatever the equation names is added to them. Every structure has that same count, which stay whole on the slab but are arranged anew, and its energy is taken against the layer alone, as its own search arranged it, which needn't be the lowest way. What is added can squeeze the spectators into the rest of a small cell, which can cost more than on a wide face at this coverage. Only a metal atom that is added, bare or in a complex, may bond to spectators, and not if one of its ligands is their like. Any other bond to one counts as another species, and so as another step. Whether such a layer would form, or last at a process's temperature, isn't tested here.", "the_layer_alone_in_rev-vdW-DF2": {"copies_by_their_bonds": {"O to 3 Mo": 9}}, "known_errors": ["Against 9 binding energies of H, O and small molecules on Ru, Rh and Ir, derived from measurements, the mean absolute error was 0.33 eV (29% of the mean size) in rev-vdW-DF2, 0.49 (43%) in r²SCAN+rVV10, 0.33 (29%) in optB88-vdW and 0.29 (25%) in RPBE. In rev-vdW-DF2, all of them were too strong. RPBE's error is mostly that of NH₃ and two alkanes, which it binds too weakly or not at all. In rev-vdW-DF2, 7 differences between them of over 0.2 eV (0.61 on average) were 25% off, and 100% had the right sign. So rev-vdW-DF2 missed our pass mark (0.2 eV and 25%, with differences under 50% off and 85% right in sign). Trends between faces are barely tested. No measured case had a halogen, a precursor or a large ligand, or was on Mo or a compound.", "In all 26 whole reactions that were checked against tabulated enthalpies (of metal halides, carbonyls and RuO₄), all four methods put the way from the gaseous precursor to the film too far uphill, by a mean 1.6 to 1.9 eV a molecule (47% to 57% of the mean size). Their spread doesn't show this error, and how it's shared among the steps is unknown.", "That check is of clean faces. Among spectators only two values were checked, water's binding among O on Ru and CO's barrier to burning among O on Rh (with 0.44 of a layer, against the measured 0.5), and the mean absolute error was 0.18 eV (20% of the mean size) in rev-vdW-DF2, 0.33 (37%) in r²SCAN+rVV10, 0.18 (21%) in optB88-vdW and 0.27 (30%) in RPBE. These are too few for a pass.", "A lower arrangement may exist. A fragment that is no step's reactant has seldom had such a start.", "Of 161 random states and tops on covered faces, a search twice as long from another seed found one lower by over 0.1 eV for 29 (18%), by 1.12 eV at most, and only a higher one for 25. It found one for 1 of the 2 that had none.", "In 14 random cases with no spin in the narrower cells, VASP's r²SCAN+rVV10 gave the saddles' heights over their two ends within 0.008 eV of this program's on average (1.0% of their mean size), and 0.04 eV at worst."], "search": "The learned potential PET-MAD relaxed 56 starts, and then 48 changes to the lowest. Some were set aside, as it broke up (2 starts). Another learned potential relaxed the lowest again. DFT relaxed 5 of the proposed structures.", "reaction": "MoF4(g) → MoF4*", "its_energy_eV": {"covered": {"rev-vdW-DF2": -3.25, "r²SCAN+rVV10": -3.37, "optB88-vdW": -3.17, "RPBE": -1.48, "range": "1.89 eV, 67% of their mean size (0.20 eV without RPBE)", "signs": "agree"}, "clean": {"rev-vdW-DF2": -4.34, "r²SCAN+rVV10": -4.5, "optB88-vdW": -4.35, "RPBE": -2.77}}, "rise_from_the_clean_face_eV": {"rev-vdW-DF2": 1.08, "r²SCAN+rVV10": 1.13, "optB88-vdW": 1.17, "RPBE": 1.29, "range": "0.21 eV, 18% of their mean size (0.09 eV without RPBE)", "signs": "agree"}, "in_rev-vdW-DF2": {"bonded": "Mo to 4 Mo; F to 1 Mo (×4)", "bonded_on_the_clean_face": "Mo to 4 Mo; F to 1 Mo (×4)", "bonds_to_the_slab_Å": {"Mo1–Mo(s)": [2.58, 2.66, 2.9, 2.91], "F2–Mo(s)": [2.34], "F3–Mo(s)": [2.17], "F4–Mo(s)": [2.18], "F5–Mo(s)": [2.18]}, "own_bonds_Å": {"Mo1–F2": 1.95, "Mo1–F3": 2.0, "Mo1–F4": 2.01, "Mo1–F5": 2.01}, "bader_charge_e": -1.26, "bader_charges_e": {"Mo1": 1.38, "F2": -0.64, "F3": -0.66, "F4": -0.67, "F5": -0.68}, "work_function_eV": {"the_layer_alone": 5.43, "with_it": 5.69}, "wavenumbers_cm-1": "74 107 113 126 163 182 203 222 254 266 300 464 473 509 538", "to_the_nearest_spectators_Å": ["F4–O(l) 3.03", "F3–O(l) 3.34", "Mo1–O(l) 3.44"], "structure_Å": "Mo1 0.00 0.00 1.82; F2 -1.38 1.31 2.26; F3 -1.20 -1.59 2.00; F4 1.35 1.49 1.92; F5 1.57 -1.25 1.97; Mo(s) -1.08 -1.40 -0.16; Mo(s) -1.87 1.22 -0.03; Mo(s) 1.65 -1.28 -0.20; Mo(s) 0.82 1.39 -0.19; O(l) 3.83 3.00 1.04; O(l) -1.63 -4.77 1.04; O(l) -3.33 0.24 1.01"}, "run_times": ["a search for a fragment's layers with the learned potential PET-MAD (89 atoms): 1,288 s on 16 vCPUs (AMD EPYC).", "anneals by molecular dynamics, and relaxations with a learned potential, and not DFT (73 atoms): 126 s on one shared H100.", "relaxations with a learned potential, and not DFT, 2 runs (73 to 78 atoms): 1 to 2 s each on one shared H100.", "rev-vdW-DF2 relaxation of a slab in our DFT code, 10 runs (73 to 78 atoms): 36 to 364 s each on 16 vCPUs (AMD EPYC, Intel Xeon).", "rev-vdW-DF2 single point on a slab in our DFT code, with a search for lower electronic states, 3 runs (73 to 78 atoms): 18 to 569 s each on 16 vCPUs (AMD EPYC, Intel Xeon).", "a search for a fragment's poses with the learned potential PET-MAD (69 atoms): 168 s on 16 vCPUs (AMD EPYC).", "a search for a fragment's poses among spectators with the learned potential PET-MAD (78 atoms): 204 s on 16 vCPUs (AMD EPYC).", "r²SCAN+rVV10 single point on a slab in our DFT code, with a search for lower electronic states, 2 runs (73 to 78 atoms): 95 to 229 s each on 16 vCPUs (AMD EPYC).", "optB88-vdW single point on a slab in our DFT code, with a search for lower electronic states, 2 runs (73 to 78 atoms): 36 to 65 s each on 16 vCPUs (AMD EPYC).", "RPBE single point on a slab in our DFT code, with a search for lower electronic states, 2 runs (73 to 78 atoms): 32 to 44 s each on 16 vCPUs (AMD EPYC).", "rev-vdW-DF2 force constants of an adsorbate by finite differences in our DFT code (78 atoms): 392 s on 16 vCPUs (AMD EPYC)."]}